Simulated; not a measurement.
{"formula": "Ge7F16", "space_group": "Cc", "property": "surface energy and band edges", "of": {"face": "(0 0 1)", "terminations": ["F, with F at 0.42 Å and GeF at 0.84 Å beneath it as cut", "Ge, with F at 0.14 Å beneath it as cut"]}, "method": {"name": "r²SCAN+rVV10 on a slab", "program": "dft"}, "notes": ["The slab's two sides differ, so its energy and stress are their means, and any pair of numbers is in the order of the terminations.", "The slab is bare and stoichiometric. A learned potential (PET-OMat) chose its cut.", "The remaining notes are on the crystal's structure and ground state.", "The gap of a halide in r²SCAN+rVV10 is typically 25 to 35% too narrow, by our tests."], "caution": "Some of these results are doubtful; see the notes after them.", "structure": {"cell": {"a": 17.753, "b": 7.405, "c": 10.041, "beta": 89.93}, "sites": [["Ge", "4a", 0, 0.0583, 0], ["Ge", "4a", 0.0712, 0.4144, 0.6649], ["Ge", "4a", 0.1373, 0.1462, 0.2889], ["Ge", "4a", 0.2181, 0.3239, 0.95], ["Ge", "4a", 0.282, 0.1679, 0.5973], ["Ge", "4a", 0.3529, 0.3911, 0.2349], ["Ge", "4a", 0.4257, 0.0692, 0.8897], ["F", "4a", 0.0624, 0.1428, 0.4365], ["F", "4a", 0.069, 0.3287, 0.2165], ["F", "4a", 0.0784, 0.0234, 0.7126], ["F", "4a", 0.138, 0.4568, 0.9039], ["F", "4a", 0.1598, 0.143, 0.0077], ["F", "4a", 0.2186, 0.4269, 0.1117], ["F", "4a", 0.2189, 0.2257, 0.7831], ["F", "4a", 0.2802, 0.4941, 0.3898], ["F", "4a", 0.3004, 0.1954, 0.9901], ["F", "4a", 0.338, 0.023, 0.7026], ["F", "4a", 0.3481, 0.3659, 0.6574], ["F", "4a", 0.3734, 0.136, 0.4486], ["F", "4a", 0.4312, 0.4956, 0.3457], ["F", "4a", 0.4464, 0.3779, 0.0875], ["F", "4a", 0.4896, 0.1147, 0.292], ["F", "4a", 0.4931, 0.0079, 0.0452]], "relaxed_in": "r²SCAN+rVV10", "starting_structure": "a calculated one from the Materials Project", "slab": {"atoms": 138, "thickness_A": 30.1, "surface_cell": {"a": 7.4, "b": 9.62, "gamma": 112.6}}}, "values": {"mean_surface_energy_J_per_m2": null, "ionisation_energy_eV": null, "electron_affinity_eV": null}, "ground_state": {"method": "r²SCAN+rVV10", "program": "dft", "energy_above_hull_meV_per_atom": 9, "magnetic_order": "none"}, "notes_on_the_results": {"notes": ["As cut, the slab has an electric field inside, from a polar cut or from charge that passes between its sides, and it wasn't relaxed. Another termination of this face needn't have one. Such a field tilts a slab's levels, and makes its energy depend on its thickness. So its figures are unreliable, and none is given as a value.", "The cut breaks 6.1 Ge–F (1.79 to 2.23 Å) bonds per nm², besides 1.5 Ge–F (2.62 Å) contacts, for the two new faces together."], "on_the_method": {"known_error": "None applies, since it gives no value."}}, "run_times": {"this_property": ["The learned potential PET-OMat, first guess at the structure, which DFT may not use (46 atoms): 18 s on 4 vCPUs (AMD EPYC).", "The learned potential PET-OMat, screening and relaxations of candidate slabs, 6 runs: from 2.1 min (at most 128 atoms, 1 face) to 11 min (at most 200 atoms, 8 faces) on 16 vCPUs, summing to 33 min.", "r²SCAN+rVV10 single point, 31 runs: from 13 s (46 atoms, 3×3×3 k-mesh) to 22 min (138 atoms, 48 k-points, cell with vacuum) on 16 vCPUs, summing to 2.3 h.", "r²SCAN+rVV10 relaxation in a fixed cell, 2 runs (6 k-points, cell with vacuum): 3.0 min (92 atoms, 12 steps) and 9.7 min (138 atoms, 20 steps) on 16 vCPUs (AMD EPYC).", "r²SCAN+rVV10 single point with band energies, 2 runs: 10 s (46 atoms, 12 k-points, bands at 1 k-point) and 5.4 min (138 atoms, 6 k-points, bands at 17 k-points, cell with vacuum) on 16 vCPUs (AMD EPYC).", "HSE06 single point with band energies (46 atoms, 12 k-points, bands at 1 k-point): 43 s on 32 vCPUs (AMD EPYC).", "Together these used 51 vCPU-hours.", "These runs were for 11 cuts of its faces together."]}}